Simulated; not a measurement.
{"formula": "MnGe", "space_group": "P2_13", "property": "altermagnetism and spin splitting", "method": {"name": "r²SCAN", "program": "dft", "known_error": "Its classing of a given order agreed with a second analysis for all 137 antiferromagnets in our tests, so it is as sure as the calculated order and structure."}, "notes": ["The remaining notes are on the crystal's structure and ground state.", "A real form can lie above another if it is made at high pressure or temperature. DFT can also misrank two forms, as r²SCAN puts rutile above anatase, and hcp Co above bcc.", "A non-collinear magnetic order, of which none was calculated, may be lower.", "r²SCAN can give a metal moments that are too large, or that the real one lacks, and can choose the wrong order.", "r²SCAN's large moments on Mn made several metals' volumes over 5% too large in our tests."], "caution": "The crystal's structure or ground state is in some doubt; see the notes after the results.", "structure": {"cell": {"a": 4.855}, "sites": [["Mn", "4a", 0.3619, 0.3619, 0.3619], ["Ge", "4a", 0.6558, 0.6558, 0.6558]], "relaxed_in": "r²SCAN", "starting_structure": "a calculated one from the Materials Project"}, "values": {"is_altermagnet": false, "largest_spin_moment_within_a_sphere_μB": 3.19, "best_other_order_less_best_altermagnet_meV_per_magnetic_atom": -82}, "measured": ["Measured: ordered moment 1.81 μB (for Mn, in a model of a helix of constant moment, at 1.8 K, by neutron diffraction, on a powder).", "Measured: ordered moment 1.83 μB (B20 cubic, for Mn, 10 K, neutron powder diffraction)."], "ground_state": {"method": "r²SCAN", "program": "dft", "energy_above_hull_meV_per_atom": 88, "magnetic_order": "antiferromagnetic"}, "notes_on_the_results": {"notes": ["In the calculated order, spins are opposed in 1/3 of the Mn–Mn pairs at 2.98 Å. The real crystal's pattern can be another.", "It isn't an altermagnet, since a translation takes one spin's atoms to the other's, which makes the two spins' bands the same at every k-point. Of the orders that were searched, the best altermagnet lies 82 meV per Mn higher. That compares the best order of each sort on the structure and k-points of the search's rougher runs, and so leaves out what each gains by relaxing.", "The remaining notes are on the crystal's structure and ground state.", "Another structure of this formula, one built by analogy with a form of NiGe, in space group P6_3/mmc, lies 57 meV per atom below the crystal.", "In its magnetic order, a distortion strains the crystal by up to 1.0% and shifts atoms by up to 0.04 Å, which is averaged out in the structure that is given."]}}